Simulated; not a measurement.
{"title": "The residual resistivity of amorphous Ta45Si30N25", "composition, at.%": {"Ta": 45.0, "Si": 30.0, "N": 25.0}, "series": ["The residual resistivity of amorphous Ta–Si–N with Ta:Si about 3:2", "The residual resistivity of amorphous Ta–Si–N with about 25 at.% N"], "method": "The Kubo–Greenwood formula, summed by our own script on the levels and velocities of plane-wave PAW DFT in VASP 6.6.1, in r²SCAN, PBEsol and LDA, all on structures that PBEsol relaxed at 520 eV on 2×2×2 k-points. Each method has one self-consistent run on each cell, on 8 other inequivalent k-points, at 400 eV, with a Gaussian smearing of 0.1 eV and the PBE PAW datasets N, Si and Ta. The runs have no spin, and no moments were tried. A periodic cell conducts perfectly by itself, so each one's conductivity, as a mean over directions, was summed with an added scattering rate η of 0.1 to 0.5 eV (a Lorentzian's half width), and fitted to 1/(ρ + aη) + cη. The result is the cells' mean ρ, and the extrapolation is our own. The atoms are at rest, so it leaves out phonons, as well as grain boundaries, surfaces, spin–orbit coupling and localisation beyond the cell.", "structures found by": "Three glasses of 140 atoms in a cube were quenched on the learned potential PET-MAD-XS, which has no spin, with every mass set to 40 u. Each random packing was held at 4200 K for 4 ps, cooled to 1260 K at a fixed volume, in 20 ps, and then further at zero pressure. The learned potential PET-MAD relaxed its atoms, and PBEsol then relaxed those and its volume. That is a far faster quench than any real one, and a deposited film may be less dense, differently ordered, partly crystalline or of several phases.", "our tests": "We haven't tested the size of the glass's cell, or the speed of its quench.", "lab check": "This method missed its lab check on glasses. r²SCAN (or PBEsol, for one with moments) was off by a factor of 1.5 on average, where our limit for passing is 1.35, against the measured resistivities of 14 amorphous alloys of transition metals with Si, Al or N. It was too low for 12 of them, and sevenfold too low for the richest in Si. It also put two of Ti with Si in the wrong order, among three pairs that differ only in composition. All were of two elements, only one had N, and none had Cu, Ru, Rh, Ir, B, C, O or two transition metals.", "doubts": ["Some of these results are doubtful; see the notes after them."], "results": {"r²SCAN": {"the residual resistivity, in µΩ·cm": 228, "the same from each cell alone, µΩ·cm": [233, 218, 231], "the same from η of 0.2 to 0.6 eV, µΩ·cm": 226, "states at the Fermi level, per eV and atom": 0.37}, "PBEsol": {"the residual resistivity, in µΩ·cm": 216, "the same from each cell alone, µΩ·cm": [222, 205, 221], "the same from η of 0.2 to 0.6 eV, µΩ·cm": 214, "states at the Fermi level, per eV and atom": 0.4}, "LDA": {"the residual resistivity, in µΩ·cm": 215, "the same from each cell alone, µΩ·cm": [221, 205, 220], "the same from η of 0.2 to 0.6 eV, µΩ·cm": 213, "states at the Fermi level, per eV and atom": 0.4}}, "the methods' range, as % of their mean": 6, "each element's rough share of the states at the Fermi level within the atoms' spheres, in r²SCAN, %": {"Ta": 85, "Si": 8, "N": 7}, "the relaxed cells, in PBEsol": {"density, g/cm³": 11.1, "shortest and typical distance from an atom of the first element to the nearest of the second, Å": {"N–N": [2.45, 2.74], "N–Si": [1.73, 2.94], "N–Ta": [1.95, 2.05], "Si–Si": [2.31, 2.47], "Si–Ta": [2.47, 2.57], "Ta–Ta": [2.7, 2.87]}}, "the first cell": {"vectors, Å": [[12.527, 0.0, 0.0], [0.0, 12.527, 0.0], [0.0, 0.0, 12.527]], "atoms, Å": [["N", 9.85, 9.97, 8.72], ["N", 0.15, 12.08, 5.73], ["N", 0.85, 3.03, 4.97], ["N", 4.46, 1.6, 10.1], ["N", 0.46, 10.07, 10.77], ["N", 0.93, 1.28, 12.24], ["N", 10.66, 10.05, 5.13], ["N", 11.7, 2.87, 2.63], ["N", 7.36, 10.97, 8.24], ["N", 10.27, 2.25, 4.83], ["N", 4.71, 9.01, 3.6], ["N", 8.43, 11.99, 6.04], ["N", 3.77, 5.37, 9.02], ["N", 9.04, 8.28, 2.21], ["N", 2.11, 3.64, 2.59], ["N", 5.86, 2.82, 1.4], ["N", 5.91, 10.28, 6.14], ["N", 11.02, 7.27, 7.46], ["N", 10.41, 0.93, 7.18], ["N", 7.19, 6.36, 3.09], ["N", 7.74, 5.87, 12.1], ["N", 5.06, 12.1, 8.21], ["N", 5.64, 8.94, 0.76], ["N", 10.35, 6.22, 0.43], ["N", 12.26, 9.61, 7.14], ["N", 10.68, 12.29, 3.35], ["N", 1.1, 1.11, 2.49], ["N", 11.15, 7.26, 10.38], ["N", 8.96, 8.08, 5.51], ["N", 11.6, 3.46, 12.39], ["N", 7.38, 2.24, 11.65], ["N", 9.95, 9.21, 12.14], ["N", 3.11, 0.09, 11.87], ["N", 7.71, 3.26, 6.03], ["N", 1.4, 6.84, 8.6], ["Si", 5.67, 4.72, 8.46], ["Si", 7.19, 8.5, 10.31], ["Si", 3.08, 7.69, 0.94], ["Si", 1.92, 11.35, 8.37], ["Si", 10.76, 3.99, 7.03], ["Si", 7.65, 6.66, 7.69], ["Si", 9.87, 0.04, 0.33], ["Si", 9.27, 4.17, 10.37], ["Si", 3.96, 0.86, 7.47], ["Si", 4.5, 0.87, 5.15], ["Si", 10.83, 10.85, 2.23], ["Si", 7.91, 4.59, 4.94], ["Si", 0.18, 7.52, 2.8], ["Si", 7.18, 11.44, 12.19], ["Si", 7.44, 2.11, 3.58], ["Si", 4.71, 3.09, 4.29], ["Si", 0.76, 7.59, 0.3], ["Si", 8.22, 11.39, 1.9], ["Si", 12.0, 6.34, 4.7], ["Si", 3.33, 3.52, 6.19], ["Si", 4.62, 11.95, 0.08], ["Si", 1.58, 7.39, 5.52], ["Si", 3.19, 9.3, 9.66], ["Si", 9.87, 5.5, 3.63], ["Si", 8.55, 3.58, 1.88], ["Si", 6.56, 11.5, 9.74], ["Si", 1.72, 1.41, 8.88], ["Si", 7.6, 1.5, 8.38], ["Si", 5.46, 5.45, 6.18], ["Si", 8.08, 9.34, 8.31], ["Si", 4.03, 5.78, 3.56], ["Si", 6.25, 8.63, 6.8], ["Si", 2.01, 4.48, 12.13], ["Si", 2.7, 9.68, 5.66], ["Si", 11.85, 4.32, 9.17], ["Si", 7.8, 9.3, 3.3], ["Si", 4.45, 5.62, 1.08], ["Si", 10.99, 0.14, 10.35], ["Si", 4.3, 0.18, 2.36], ["Si", 6.52, 12.44, 3.33], ["Si", 3.46, 7.44, 11.07], ["Si", 2.33, 10.99, 3.55], ["Ta", 12.28, 0.25, 7.62], ["Ta", 2.11, 9.74, 12.0], ["Ta", 12.51, 2.49, 10.83], ["Ta", 10.33, 8.35, 3.9], ["Ta", 10.8, 8.11, 1.09], ["Ta", 11.59, 10.57, 12.22], ["Ta", 0.59, 7.9, 10.24], ["Ta", 5.09, 7.36, 8.98], ["Ta", 5.67, 7.61, 2.49], ["Ta", 3.87, 12.09, 9.93], ["Ta", 5.99, 7.12, 12.18], ["Ta", 0.19, 9.8, 5.14], ["Ta", 1.51, 8.71, 7.7], ["Ta", 2.31, 2.03, 3.91], ["Ta", 8.3, 4.02, 7.9], ["Ta", 1.7, 5.09, 9.72], ["Ta", 3.6, 3.12, 8.71], ["Ta", 1.92, 12.44, 1.06], ["Ta", 2.85, 2.11, 11.38], ["Ta", 9.3, 12.0, 8.15], ["Ta", 10.85, 4.46, 1.57], ["Ta", 11.91, 10.38, 9.01], ["Ta", 4.78, 10.88, 4.5], ["Ta", 8.83, 1.53, 6.0], ["Ta", 1.81, 5.6, 1.87], ["Ta", 9.27, 7.26, 11.41], ["Ta", 10.0, 1.69, 2.93], ["Ta", 9.23, 10.39, 10.7], ["Ta", 8.41, 6.31, 1.46], ["Ta", 5.8, 2.78, 6.77], ["Ta", 11.55, 3.72, 4.54], ["Ta", 2.22, 12.2, 5.85], ["Ta", 7.27, 5.75, 10.04], ["Ta", 10.23, 2.23, 8.83], ["Ta", 0.87, 3.18, 7.12], ["Ta", 0.03, 5.94, 7.18], ["Ta", 7.81, 9.07, 0.65], ["Ta", 6.48, 12.16, 6.69], ["Ta", 11.83, 5.58, 11.58], ["Ta", 8.33, 0.64, 10.68], ["Ta", 4.31, 7.63, 5.43], ["Ta", 0.66, 9.89, 1.94], ["Ta", 1.08, 12.22, 10.81], ["Ta", 4.05, 10.02, 1.76], ["Ta", 9.78, 6.17, 6.02], ["Ta", 6.77, 4.06, 12.48], ["Ta", 7.21, 1.25, 1.02], ["Ta", 9.24, 11.22, 4.4], ["Ta", 1.76, 4.92, 4.61], ["Ta", 4.25, 10.23, 7.55], ["Ta", 3.86, 3.17, 1.29], ["Ta", 5.18, 9.78, 11.37], ["Ta", 2.64, 8.28, 3.4], ["Ta", 10.24, 8.99, 6.88], ["Ta", 10.09, 6.21, 8.92], ["Ta", 9.63, 2.54, 12.27], ["Ta", 0.16, 12.32, 3.69], ["Ta", 6.12, 2.67, 10.06], ["Ta", 4.41, 4.92, 10.95], ["Ta", 6.27, 4.46, 2.84], ["Ta", 0.7, 2.72, 1.26], ["Ta", 7.25, 7.06, 5.01], ["Ta", 2.88, 5.87, 7.23]]}, "notes_on_the_results": {"doubts": ["Its Si atoms have on average 0.2 N within 2.2 Å. So fast a quench keeps much of the melt's chemical order, and a real film may have more such bonds, and another resistivity."]}, "run_times": ["melting and quenching, on the learned potential PET-MAD-XS, 3 runs (140 atoms): 1,258 to 1,275 s each on 4 vCPUs (AMD EPYC).", "relaxations with the learned potential PET-MAD, and not DFT, 3 runs (140 atoms): 35 to 52 s each on 4 vCPUs (AMD EPYC, Intel Xeon).", "PBEsol relaxation, in VASP, 8 runs (140 atoms): 446 to 2,043 s each on 32 vCPUs (AMD EPYC, Intel Xeon).", "r²SCAN single point with optical matrix elements, in VASP, 3 runs (140 atoms): 801 to 874 s each on 32 vCPUs (AMD EPYC).", "PBEsol single point with optical matrix elements, in VASP, 3 runs (140 atoms): 315 to 691 s each on 32 vCPUs (AMD EPYC, Intel Xeon).", "LDA single point with optical matrix elements, in VASP, 3 runs (140 atoms): 401 to 643 s each on 32 vCPUs (AMD EPYC, Intel Xeon)."]}